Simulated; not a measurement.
{"formula": "VPd3Pt2", "space_group": "Cmmm", "property": "plasma frequency and Fermi velocity", "method": {"name": "r²SCAN", "program": "The DFT code and BoltzTraP2 26.3.1", "known_error": "In our tests on 28 metals, its plasma frequencies missed the measured ones by 13% in the median and were mostly too high, most of all in the magnets Fe and FeSn, at 1.7 and 2.6 times the measured."}, "notes": ["BoltzTraP2 interpolated the bands from 14784 irreducible k-points. The sums over the Fermi surface are at 300 K, without spin–orbit coupling. The plasma frequency is Drude's, unscreened. All electrons are taken to have one mean free path λ, which isn't calculated. Correlations that make electrons heavier are left out.", "These are the figures of the magnetic order that is given, and can change much with that order.", "The remaining notes are on the crystal's structure and ground state.", "r²SCAN can give a metal moments that are too large, or that the real one lacks, and can choose the wrong order."], "values": {"plasma_frequency_eV": 4.55, "rms_fermi_velocity_1e5_m_per_s": 3.45, "resistivity_times_mean_free_path_1e-16_ohm_m2": 9.39, "lowest_plasma_frequency_eV": 3.62, "highest_plasma_frequency_eV": 5.22, "resistivity_times_mean_free_path_along_best_axis_1e-16_ohm_m2": 7.2, "resistivity_times_mean_free_path_along_worst_axis_1e-16_ohm_m2": 14.9, "spin_polarisation_of_current_percent": 0}, "structure": {"cell": {"a": 3.848, "b": 11.725, "c": 3.926}, "sites": [["V", "2a", 0, 0, 0], ["Pd", "2c", 0.5, 0, 0.5], ["Pd", "4j", 0, 0.1653, 0.5], ["Pt", "4i", 0, 0.3415, 0]], "relaxed_in": "r²SCAN", "starting_structure": "a calculated one from the Alexandria database"}, "ground_state": {"method": "r²SCAN", "program": "dft", "energy_above_hull_meV_per_atom": 27, "magnetic_order": "ferromagnetic"}, "notes_on_the_results": {"notes": ["The plasma frequency is 5.22 eV along c, 4.67 along a and 3.62 along b, with a root mean square of 4.55.", "The resistivity times λ is 7.20 × 10⁻¹⁶ Ω m² along c, 8.80 along a and 14.9 along b, with a harmonic mean of 9.39.", "The mean plasma frequency is 3.22 eV for the majority spin and 3.21 eV for the minority spin, which add in squares. In these sums the two spins have 0.74 and 0.24 states per eV and atom, with root-mean-square velocities of 2.81 and 4.89 × 10⁵ m/s. With one relaxation time, the current's spin polarisation is 0%."]}, "run_times": {"this_property": ["r²SCAN single point with band energies, 47 runs (6 atoms, 972 k-points, spin-polarised): from 15 s (bands at 149 k-points) to 28 s (bands at 642 k-points) on 16 vCPUs (AMD EPYC), summing to 17 min.", "BoltzTraP2, band interpolation and Boltzmann transport, 4 runs (6 atoms, 15 bands): from 8 s (149 irreducible k-points) to 53 s (2,508 irreducible k-points) on 4 vCPUs (AMD EPYC), summing to 82 s.", "BoltzTraP2, band interpolation and Boltzmann transport, 2 runs (6 atoms, 15 bands): 3.5 min (7,089 irreducible k-points) and 14 min (14,784 irreducible k-points) on 32 vCPUs (AMD EPYC).", "Together these used 14 vCPU-hours."]}}